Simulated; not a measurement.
{"formula": "La2Ni3SnGe4", "space_group": "P-4m2", "property": "orbital make-up of the electronic states", "method": {"name": "r²SCAN, with Löwdin's projections of the states", "program": "our DFT code", "known_error": "In our tests on 61 crystals, our DFT code and VASP agreed within 0.05 eV on a centre and 1 point on a share nine times in ten, but another choice of orbitals often changes a share by 10 to 60% of itself, and typically moves a centre by 0.1 eV, or by 0.3 for an early metal's d and 0.7 for a metal's p."}, "notes": ["Our DFT code projects the states on free atoms' orbitals, made orthogonal by Löwdin's method, and our own script averages over energy, so counts and shares are approximate.", "A shell's centre is the mean energy of the middle 80% of its filled states, over all its element's atoms, and its marks are the means around their 10% and 90% points. Its count includes its share of the bonds, so a formally empty shell has one too.", "Energies are from the Fermi level, and states are counted down to −12 eV, or −17 for La 5d, Sn 5s, Sn 5p, Ge 4s and Ge 4p. A shell may have gaps between its marks, so its centre is a mean and needn't be a level. Weight in a distant band can pull a mark far out, and the centre too.", "Densities of states are of both spins, and are converged to about 5%, except beside narrow peaks and in dips. Those at the Fermi level are averaged over about 0.1 eV, so beside a steep edge they take in its tail.", "The rest of the states lies in shells that aren't named, such as most elements' outer s, or in no orbital, as between the atoms. Most metals' empty p shells aren't projected on, so their neighbours' counts and shares take in part of that weight.", "The d shell of La is wide enough to take in part of the neighbours' states, so its weight in the filled states and at the Fermi level can be too high.", "The f shell of La is empty in the free atom, so its count is mixed in from other states, and its weight in the filled states and at the Fermi level depends much on the projection.", "These states are calculated without spin–orbit coupling, which would split Sn 5p."], "structure": {"cell": {"a": 4.236, "c": 10.318}, "sites": [["La", "2g", 0, 0.5, 0.2686], ["Ni", "1a", 0, 0, 0], ["Ni", "2g", 0, 0.5, 0.6127], ["Sn", "1b", 0.5, 0.5, 0], ["Ge", "1c", 0.5, 0.5, 0.5], ["Ge", "1d", 0, 0, 0.5], ["Ge", "2g", 0, 0.5, 0.8407]], "relaxed_in": "r²SCAN", "starting_structure": "a calculated one from the Alexandria database"}, "values": {"filled_shells": {"La 5d": {"electrons_per_atom": 2.3, "centre_eV": -2.95, "lower_mark_eV": -8.6, "upper_mark_eV": -0.5}, "La 4f": {"electrons_per_atom": 0.2, "centre_eV": -1.86, "lower_mark_eV": -5.4, "upper_mark_eV": -0.3}, "Ni 3d": {"electrons_per_atom": 8.9, "centre_eV": -1.98, "lower_mark_eV": -3.4, "upper_mark_eV": -1.0}, "Sn 5s": {"electrons_per_atom": 1.2, "centre_eV": -8.55, "lower_mark_eV": -11.3, "upper_mark_eV": -3.8}, "Sn 5p": {"electrons_per_atom": 2.5, "centre_eV": -4.42, "lower_mark_eV": -9.6, "upper_mark_eV": -1.3}, "Ge 4s": {"electrons_per_atom": 1.4, "centre_eV": -8.94, "lower_mark_eV": -10.9, "upper_mark_eV": -4.1}, "Ge 4p": {"electrons_per_atom": 2.8, "centre_eV": -3.37, "lower_mark_eV": -6.8, "upper_mark_eV": -1.0}}, "states_at_the_fermi_level_per_eV_per_atom": 0.35, "mean_states_per_eV_per_atom_in_ranges_from_the_fermi_level": {"−1.5 to 0 eV": 0.86, "−0.3 to 0 eV": 0.42, "0 to 0.3 eV": 0.32, "0 to 1.5 eV": 0.42}, "shares_at_the_fermi_level_percent": {"Ni 3d": 38, "Ge 4p": 23, "La 5d": 20, "Ge 4s": 5, "La 4f": 4, "Sn 5p": 4, "Sn 5s": 1, "the rest": 6}, "states_at_the_fermi_level_per_eV_per_atom_of_its_element": {"La 5d": 0.35, "La 4f": 0.072, "Ni 3d": 0.44, "Sn 5s": 0.035, "Sn 5p": 0.13, "Ge 4s": 0.04, "Ge 4p": 0.2}}, "ground_state": {"method": "r²SCAN", "program": "our DFT code", "energy_above_hull_meV_per_atom": 77, "magnetic_order": "none"}, "notes_on_the_results": {"notes": ["Within 1.5 eV of the Fermi level the density of states, per eV and atom and averaged over about 0.1 eV, is highest (1.87) at −1.35 eV. It stays above half of that from −2.28 to −0.93 eV, which reaches beyond those 1.5 eV. Within 1.5 eV of the Fermi level it is lowest (0.21) at +0.65 eV."]}, "run_times": {"this_property": ["Our DFT code, r²SCAN single point with density of states (10 atoms, 324 k-points, 1,792-point k-mesh for the density of states): 32 s on 16 vCPUs (AMD EPYC)."]}}